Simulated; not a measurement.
{"material": "amorphous SiO₂/largely crystalline HfO₂ with an oxide layer of Ti, at 10.9×10¹⁴ cations/cm²", "family": "thinner and thicker dipole layers between amorphous silica and largely crystalline hafnia", "design": {"dopant": "Ti", "codopant": null, "share": 50, "cations": 12}, "added_cations_1e14_per_cm2": {"Ti": 10.88}, "method": "Learned potentials made this structure. NEP89 quenched the two films, and PET-MAD relaxed them, and then, with every mass set to 25 u, melted the middle of the stack at 5000 K, held it at 3200 K for 4.5 ps, cooled it to 1400 K in 9 ps and then to 100 K, and relaxed it. r²SCAN at 500 eV (PAW, Γ point, dipole correction) then relaxed it for up to 12 steps, towards 0.12 eV/Å. Atoms tagged 0 stayed where the potentials put them, and those tagged 2 moved as one body. The undoped stacks' and crystalline oxides' values were calculated beforehand in the DFT code, with the same PAW files. A threshold shift is the vacuum step of a blank, which is the same stack with a layer of HfO₂, less this stack's. The blank's layer has as many cations as this one. What HSE06 adds to the blank is taken from a blank with eight. No cell was tested for whether bonds still join the silica to the hafnia.", "check_against_measurements": "At this dose the method failed its check. With La, Al and Y, mean shifts from the blank were 0.37 V off, where predicting no shift gives 0.29, though the three came out in the measured order. From the stack with no layer, which wasn't the check's zero, they were 0.20 V off. The measured values were interpolated or scaled from other doses, and the other elements and quantities are unchecked at this one. Measured with Ti alone, in other stacks: about +0.25 V for 1 nm of its oxide (Maeng et al., Applied Physics Letters 96, 082905, 2010).", "limits": "There is no silicon channel, gate metal or fixed charge, and the layer was put at the interface by hand. The potentials have no explicit long-range electrostatics. PET-MAD's energies favour large dipoles more than r²SCAN's do, so it probably exaggerates differences between layers. The slab's free faces can set its gap. The melt's height is fixed by an assumed volume for each oxide, which the added thickness mostly repeats.", "note": "This is one small glass. Its step scatters from glass to glass by 0.6 to 1.2 V, depending on the layer, so only the mean of many is a prediction. A state's shares are as the DFT code divides it among the atoms, and another division would give other shares.", "zero_of_the_shifts": "The blank only adds HfO₂ to HfO₂, which should shift nothing, yet its vacuum step lies 0.41 ± 0.05 V from that of the stack with no layer, for an unknown cause. So the zero of these shifts is unsure by about that much, and those from the blank were mostly more negative than the measured ones. This layer's mean shift is negative from the blank and positive from the stack with no layer, so the calculation doesn't show which way it moves a threshold.", "threshold_shift_of_all_cells_V": {"mean": -0.198, "standard_error": 0.073, "cells": 126, "mean_from_the_stack_with_no_layer": 0.211}, "r2SCAN": {"vacuum_step_hafnia_less_silica_eV": -2.416, "slab_gap_eV": 3.328, "highest_filled_state_shares": {"Si": 0.01, "O": 0.95, "Hf": 0.01, "Ti": 0.03}, "lowest_empty_state_shares": {"Si": 0.0, "O": 0.19, "Hf": 0.02, "Ti": 0.79}, "threshold_shift_V": 0.481, "largest_force_left_eV_per_angstrom": 0.104, "dopants": {"Ti": {"effective_coordination_number": 4.25, "oxygen_bond_angstrom": 1.859, "share_of_its_oxygens_on_Si": 0.5, "share_of_its_oxygens_on_Hf": 0.24}}, "Si_O_Si_bridges": 38, "oxygens_on_one_Si": 21, "O_O_bonds": 0}, "structure_from_the_learned_potentials": {"cell_angstrom": [10.5, 10.5, 30.0], "elements": "Si O Si Si Si O O Si O O Si O O O O O Si O Si O O O O Si O Si Si O O O O Si O O O Si Si Si O O O Si Si Si Si O Si O O O O O O Si O O Si O O O O O O O O O Si O O Si O O Hf Hf O O O O Hf O Hf O O O O O O O Hf O O O O Hf Hf O O O Hf Hf O O Hf Hf O O O Hf O O O O O O O Hf Hf O Hf O O O O O O O O Hf O Hf O Hf Hf O O Hf O Hf O Hf O Hf Hf O O O Ti O Ti O O O Ti O O O Ti O O Ti Ti O O O O O O Ti Ti O O O O Ti Ti Ti O O Ti O", "tags": "000101000001100001110101011000110100001110110110101011000011010011101011212221211122111211212222122122212211221122212211112211121211211221221111111111111111111111111111111111111111", "positions_angstrom": [[4.517, 4.554, 6.113], [3.075, 4.313, 6.806], [4.161, 9.939, 6.13], [9.392, 7.364, 11.943], [8.043, 7.101, 6.196], [3.995, 0.482, 10.166], [4.951, 3.144, 5.456], [3.866, 0.668, 8.611], [1.1, 3.578, 8.473], [8.564, 9.489, 8.562], [5.426, 1.963, 6.474], [5.667, 1.193, 11.971], [9.774, 0.331, 13.131], [9.339, 2.092, 8.201], [1.422, 2.11, 6.366], [8.844, 5.83, 5.599], [1.598, 0.598, 6.946], [8.423, 6.828, 13.141], [2.407, 1.346, 13.375], [8.514, 8.064, 10.783], [9.036, 8.365, 6.258], [4.126, 4.541, 11.18], [6.899, 2.22, 7.039], [9.041, 5.07, 17.012], [2.257, 0.732, 8.425], [5.468, 5.462, 11.069], [7.989, 9.397, 10.062], [7.51, 6.721, 7.693], [4.508, 1.939, 7.827], [8.569, 0.456, 6.304], [4.508, 9.187, 12.476], [0.445, 9.73, 13.28], [5.689, 4.797, 7.22], [3.425, 7.257, 13.867], [2.621, 10.382, 5.911], [6.006, 6.187, 7.992], [9.541, 4.578, 6.315], [8.461, 1.982, 6.82], [2.003, 2.503, 19.296], [5.735, 5.957, 9.557], [8.334, 0.196, 10.984], [9.264, 9.726, 7.094], [3.09, 4.026, 12.321], [4.8, 7.761, 13.17], [1.624, 3.633, 6.92], [1.298, 2.003, 14.366], [8.348, 0.708, 12.524], [5.227, 0.574, 5.658], [5.943, 3.032, 13.921], [0.638, 4.596, 6.056], [2.869, 2.43, 12.253], [5.017, 7.252, 7.271], [7.22, 0.018, 13.535], [5.194, 4.295, 14.897], [9.304, 4.631, 7.948], [4.519, 5.859, 5.122], [5.155, 7.275, 5.645], [0.322, 10.137, 7.139], [6.625, 7.21, 16.535], [1.412, 4.868, 14.699], [6.736, 7.377, 5.261], [6.65, 5.143, 14.524], [4.384, 8.617, 5.224], [4.37, 9.854, 7.77], [0.035, 8.416, 12.423], [9.982, 3.638, 10.44], [10.476, 4.618, 11.679], [8.979, 3.137, 5.798], [6.053, 7.943, 14.184], [10.008, 3.449, 8.833], [3.801, 1.033, 14.146], [1.584, 4.587, 12.01], [3.725, 2.887, 23.358], [1.994, 6.512, 20.741], [8.969, 1.476, 22.872], [3.728, 1.514, 24.832], [1.978, 4.005, 23.056], [3.724, 2.602, 21.24], [0.227, 2.89, 23.353], [7.139, 2.591, 21.072], [5.442, 1.143, 20.72], [1.905, 7.891, 19.319], [5.474, 1.476, 22.872], [3.723, 6.774, 24.803], [7.38, 5.29, 20.443], [0.227, 7.846, 21.194], [7.233, 0.065, 20.883], [1.98, 9.261, 23.044], [5.59, 6.458, 20.722], [5.204, 2.551, 19.122], [7.226, 4.335, 24.876], [2.062, 5.044, 19.263], [3.722, 4.332, 24.878], [0.229, 8.145, 23.324], [5.474, 5.483, 24.442], [8.974, 4.002, 23.061], [7.529, 4.743, 17.498], [3.732, 9.571, 24.862], [8.979, 0.22, 24.45], [0.228, 9.103, 19.442], [5.474, 4.003, 23.066], [0.228, 4.335, 24.871], [7.229, 8.141, 23.328], [3.699, 3.944, 19.69], [0.225, 6.774, 24.796], [5.471, 6.73, 22.85], [3.7, 0.042, 20.943], [8.959, 6.571, 20.742], [5.483, 9.259, 23.047], [1.978, 6.734, 22.846], [3.633, 0.969, 17.223], [9.834, 5.305, 18.435], [7.223, 1.517, 24.833], [0.23, 9.572, 24.862], [0.228, 1.516, 24.823], [8.967, 1.346, 20.777], [3.73, 8.142, 23.326], [7.223, 6.775, 24.804], [7.042, 3.668, 19.088], [3.841, 7.844, 20.992], [0.148, 5.332, 20.941], [1.99, 10.394, 19.03], [8.97, 6.731, 22.847], [7.232, 9.572, 24.867], [4.428, 5.56, 15.939], [3.808, 5.332, 21.107], [5.422, 10.288, 19.099], [1.977, 5.483, 24.435], [8.928, 7.964, 19.334], [7.223, 2.888, 23.359], [0.233, 2.623, 21.213], [7.258, 9.231, 19.318], [8.976, 5.482, 24.437], [1.922, 3.191, 16.84], [7.216, 7.798, 21.243], [5.481, 0.22, 24.451], [1.982, 1.478, 22.87], [0.319, 3.931, 19.537], [8.978, 9.26, 23.045], [1.981, 0.22, 24.448], [5.846, 7.681, 19.141], [1.978, 1.1, 20.834], [3.689, 9.065, 19.254], [1.587, 7.034, 16.046], [7.605, 9.893, 17.36], [9.059, 0.065, 19.162], [1.921, 1.516, 17.636], [4.003, 8.0, 17.53], [5.234, 6.705, 17.425], [9.637, 3.749, 16.243], [0.011, 8.856, 17.444], [1.782, 10.492, 12.744], [5.218, 10.179, 11.158], [8.042, 2.281, 12.589], [3.836, 4.466, 13.798], [0.172, 1.249, 17.378], [5.556, 1.238, 13.779], [5.213, 5.161, 18.94], [7.167, 1.988, 17.759], [5.32, 1.65, 17.04], [7.64, 3.984, 13.038], [10.161, 6.137, 11.232], [8.721, 0.86, 15.673], [6.778, 4.635, 11.606], [6.372, 9.341, 10.038], [8.611, 8.553, 15.12], [9.186, 6.343, 16.009], [7.527, 6.996, 14.798], [8.778, 1.048, 17.493], [9.498, 4.301, 12.95], [5.252, 6.751, 11.993], [5.064, 3.202, 16.188], [0.232, 0.077, 20.966], [7.58, 10.039, 15.458], [0.785, 3.4, 15.436], [10.475, 8.006, 15.946], [5.914, 0.589, 15.642], [9.044, 2.779, 19.248], [2.751, 6.101, 15.098], [0.657, 9.266, 14.802]]}, "structure_after_r2SCAN": {"cell_angstrom": [10.5, 10.5, 30.0], "elements": "Si O Si Si Si O O Si O O Si O O O O O Si O Si O O O O Si O Si Si O O O O Si O O O Si Si Si O O O Si Si Si Si O Si O O O O O O Si O O Si O O O O O O O O O Si O O Si O O Hf Hf O O O O Hf O Hf O O O O O O O Hf O O O O Hf Hf O O O Hf Hf O O Hf Hf O O O Hf O O O O O O O Hf Hf O Hf O O O O O O O O Hf O Hf O Hf Hf O O Hf O Hf O Hf O Hf Hf O O O Ti O Ti O O O Ti O O O Ti O O Ti Ti O O O O O O Ti Ti O O O O Ti Ti Ti O O Ti O", "tags": "000101000001100001110101011000110100001110110110101011000011010011101011212221211122111211212222122122212211221122212211112211121211211221221111111111111111111111111111111111111111", "positions_angstrom": [[4.517, 4.554, 6.113], [3.075, 4.313, 6.806], [4.161, 9.939, 6.13], [9.662, 7.327, 11.838], [8.043, 7.101, 6.196], [4.079, 0.494, 10.163], [4.951, 3.144, 5.456], [3.866, 0.668, 8.611], [1.1, 3.578, 8.473], [8.564, 9.489, 8.562], [5.426, 1.963, 6.474], [5.904, 1.046, 11.964], [10.048, 0.295, 13.123], [9.339, 2.092, 8.201], [1.422, 2.11, 6.366], [8.844, 5.83, 5.599], [1.598, 0.598, 6.946], [8.749, 6.86, 13.106], [2.724, 1.22, 13.462], [8.706, 7.909, 10.677], [9.036, 8.365, 6.258], [4.324, 4.42, 11.201], [6.899, 2.22, 7.039], [9.419, 5.062, 17.011], [2.257, 0.732, 8.425], [5.632, 5.38, 11.057], [8.105, 9.274, 10.074], [7.51, 6.721, 7.693], [4.508, 1.939, 7.827], [8.569, 0.456, 6.304], [4.686, 9.096, 12.481], [0.706, 9.665, 13.187], [5.689, 4.797, 7.22], [3.657, 7.202, 13.926], [2.621, 10.382, 5.911], [6.006, 6.187, 7.992], [9.541, 4.578, 6.315], [8.461, 1.982, 6.82], [2.442, 2.503, 19.27], [5.787, 5.942, 9.561], [8.542, 0.019, 11.018], [9.264, 9.726, 7.094], [3.313, 3.931, 12.369], [5.016, 7.681, 13.172], [1.624, 3.633, 6.92], [1.666, 1.856, 14.522], [8.603, 0.617, 12.511], [5.227, 0.574, 5.658], [6.182, 2.97, 13.871], [0.638, 4.596, 6.056], [3.18, 2.33, 12.374], [5.017, 7.252, 7.271], [7.51, -0.04, 13.573], [5.5, 4.26, 14.87], [9.304, 4.631, 7.948], [4.519, 5.859, 5.122], [5.155, 7.275, 5.645], [0.322, 10.137, 7.139], [6.991, 7.184, 16.499], [1.697, 4.795, 14.69], [6.736, 7.377, 5.261], [6.963, 5.073, 14.468], [4.384, 8.617, 5.224], [4.37, 9.854, 7.77], [0.276, 8.448, 12.213], [10.048, 3.612, 10.449], [10.675, 4.537, 11.671], [8.979, 3.137, 5.798], [6.312, 7.839, 14.137], [10.008, 3.449, 8.833], [4.12, 0.841, 14.207], [1.78, 4.407, 12.015], [4.162, 2.852, 23.323], [2.417, 6.504, 20.703], [9.405, 1.441, 22.838], [4.164, 1.479, 24.797], [2.415, 3.97, 23.021], [4.154, 2.581, 21.211], [0.663, 2.855, 23.318], [7.563, 2.573, 21.061], [5.867, 1.12, 20.694], [2.325, 7.893, 19.29], [5.911, 1.441, 22.837], [4.16, 6.739, 24.768], [7.798, 5.283, 20.437], [0.653, 7.825, 21.154], [7.666, 0.057, 20.859], [2.417, 9.226, 23.009], [6.014, 6.45, 20.682], [5.636, 2.544, 19.112], [7.663, 4.3, 24.842], [2.49, 5.048, 19.241], [4.159, 4.297, 24.843], [0.666, 8.109, 23.289], [5.911, 5.448, 24.407], [9.411, 3.966, 23.026], [7.913, 4.748, 17.507], [4.168, 9.535, 24.827], [9.415, 0.185, 24.415], [0.647, 9.098, 19.388], [5.91, 3.967, 23.031], [0.665, 4.3, 24.836], [7.665, 8.106, 23.293], [4.116, 3.938, 19.672], [0.662, 6.739, 24.761], [5.908, 6.694, 22.815], [4.12, 0.025, 20.909], [9.392, 6.551, 20.701], [5.92, 9.224, 23.012], [2.415, 6.699, 22.811], [4.075, 0.973, 17.266], [10.23, 5.32, 18.425], [7.66, 1.481, 24.798], [0.667, 9.537, 24.827], [0.664, 1.48, 24.788], [9.401, 1.336, 20.745], [4.167, 8.107, 23.291], [7.66, 6.74, 24.77], [7.463, 3.665, 19.094], [4.27, 7.83, 20.951], [0.573, 5.307, 20.91], [2.406, 10.394, 18.988], [9.407, 6.696, 22.812], [7.669, 9.536, 24.832], [4.771, 5.529, 15.922], [4.233, 5.314, 21.091], [5.847, 10.274, 19.083], [2.414, 5.448, 24.4], [9.356, 7.958, 19.307], [7.66, 2.853, 23.324], [0.686, 2.603, 21.175], [7.68, 9.217, 19.301], [9.412, 5.447, 24.402], [2.342, 3.237, 16.864], [7.646, 7.783, 21.209], [5.918, 0.185, 24.416], [2.418, 1.443, 22.836], [0.746, 3.929, 19.496], [9.415, 9.224, 23.01], [2.418, 0.185, 24.413], [6.272, 7.663, 19.106], [2.4, 1.086, 20.793], [4.102, 9.066, 19.216], [1.884, 6.93, 16.118], [8.002, 9.891, 17.358], [9.48, 0.061, 19.135], [2.36, 1.532, 17.604], [4.403, 7.986, 17.506], [5.623, 6.684, 17.406], [10.015, 3.71, 16.308], [0.382, 8.888, 17.381], [2.063, 10.436, 12.732], [5.293, 10.109, 11.124], [8.27, 2.187, 12.518], [4.094, 4.415, 13.827], [0.587, 1.314, 17.407], [5.853, 1.15, 13.772], [5.625, 5.152, 18.928], [7.606, 1.994, 17.765], [5.751, 1.664, 17.057], [7.849, 3.892, 12.963], [10.466, 6.075, 11.226], [9.138, 0.851, 15.661], [6.984, 4.587, 11.546], [6.488, 9.212, 10.114], [8.894, 8.512, 15.127], [9.53, 6.306, 15.972], [7.828, 6.963, 14.721], [9.204, 1.052, 17.471], [9.688, 4.262, 12.951], [5.408, 6.632, 12.025], [5.458, 3.196, 16.19], [0.659, 0.056, 20.929], [7.963, 10.04, 15.479], [1.144, 3.338, 15.487], [10.802, 7.929, 15.933], [6.309, 0.61, 15.656], [9.464, 2.804, 19.262], [3.05, 6.018, 15.143], [0.94, 9.072, 14.665]]}, "run_times": ["melt and quench of 2 cells with the learned potential PET-MAD, 64 runs (180 atoms): 2,387 to 5,662 s each on 4 vCPUs (AMD EPYC, Intel Xeon).", "r²SCAN relaxation, 128 runs (180 atoms): 97 to 650 s each on 16 vCPUs (AMD EPYC, Intel Xeon).", "HSE06 single point, 4 runs (180 atoms): 464 to 600 s each on 16 vCPUs (AMD EPYC)."]}